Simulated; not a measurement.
{"material": "HfGe₂ on F-terminated diamond(110)", "family": "contacts to diamond", "design": {"semiconductor": "diamond", "face": "(110)", "contact": "HfGe2", "termination": "F"}, "name": "HfGe₂ on F-terminated diamond(110)", "semiconductor": "diamond", "semiconductor_face": "(110)", "contact": "HfGe2", "contact_structure": "C49", "contact_space_group": "Cmcm", "spin": "none, so any magnetic order is left out", "terminating_element": "F", "segregated_element": null, "method": "Periodic cells of alternating semiconductor and contact, each with two interfaces and its own orientation of the contact, which takes the strain. The learned potential PET-MAD chose each cell's endings and arrangement. Our DFT code then relaxed all but the semiconductor's middle in r²SCAN (PAW, 480 eV). A barrier joins r²SCAN's Fermi level to the bulk's HSE06 band edges through the electrostatic potential in that middle, with spin–orbit coupling in the valence edge. It and the interface energy are means of the cell's two interfaces. The interface energy is against the bulk semiconductor and the strained contact, whose strain energy is the learned potential's, at the chemical potentials given, which are in the middle of any range that is left free, and against the pure element for any added atoms. That with no reservoir has each cell at the potentials that favour it least, of those that the two crystals allow. A relaxation has settled once its forces are under 0.12 eV/Å and the next step promises under 0.03 eV, or once they are under 0.35 eV/Å and two steps have gained under 0.03 eV.", "check_against_measurements": {"summary": "This method failed its comparison with measurements on such contacts. Against published hole barriers of 38 contacts on bare or terminated diamond, it was 0.62 eV off (root mean square), and 0.31 eV too high on average. The difference between two contacts or terminations was 0.66 eV off, which ties with the 0.67 eV of predicting none. Compounds and interface energies are unchecked. That comparison came before terminated faces were made to keep their order, and a rerun of most of those cases was no better. The calculated gap is 5.30 eV, against a measured 5.47 (as quoted by Baumann and Nemanich, Journal of Applied Physics 83, 2072, 1998). So these values are this method's, and aren't known to be a real contact's.", "properties": {}}, "notes": ["the interface energy includes the added atoms' binding, against their own gas or crystal, so it can be negative", "every interface is clean and at 0 K; the search lets the outer 3 to 4 Å of each crystal mix, which for a reactive metal can take up most or all of the contact, as that may be only 11 Å thick", "the search is short and can miss the lowest arrangement, and the barriers have no image lowering or band bending", "the k-mesh is shifted to leave out the zone's centre, so states at a band's very edge aren't sampled; a negative barrier means that the Fermi level lies in the band, and its size is rough", "VASP supplied the band edges' small steps from the k-mesh to the true extrema, and the spin–orbit shift", "each face has one terminating atom for each of its outer atoms, and the search favoured arrangements that keep that layer on it under the contact"], "caution": "Some of these results are doubtful; see the notes after them.", "electron_barrier_eV": 0.24, "hole_barrier_eV": 5.06, "hse06_band_gap_eV": 5.3, "interface_energy_J_per_m2": -3.23, "interface_energy_with_no_reservoir_J_per_m2": -3.23, "values_are": "means over the cells", "cells_without_a_result": 0, "barrier_standard_error_eV": 0.12, "barrier_standard_error_is": "from the 0.23 eV by which such a contact's cells usually scatter", "chemical_potentials_against_the_elements_eV": {"C": 0.0, "Hf": -0.72, "Ge": -0.36}, "cells": [{"contact_face": "(010)", "contact_strains_percent": [-0.3, -5.0], "area_angstrom2": 53.8, "formula": "C180F24Ge24Hf12", "electron_barrier_eV": 0.2, "hole_barrier_eV": 5.1, "interface_energy_J_per_m2": -3.33, "k_mesh": [4, 4, 1], "largest_force_eV_per_angstrom": 0.285, "relaxation_settled": false, "thickest_mixed_layer_angstrom": 0.0, "contact_atoms": 36, "contact_atoms_over_3.6_angstrom_from_the_semiconductors": 36, "structure_from_the_learned_potential": {"lattice_angstrom": [[0.0, 7.121, 0.0], [-7.553, 0.0, 0.0], [1.317, 1.414, 34.888]], "species": ["Ge", "Ge", "Ge", "Ge", "Ge", "Ge", "Ge", "Ge", "Hf", "Hf", "F", "F", "F", "F", "F", "F", "F", "F", "F", "F", "F", "F", "C", "C", "C", "C", "C", "C", "C", "C", "C", "C", "C", "C", "C", "C", "C", "C", "C", "C", "C", "C", "C", "C", "C", "C", "C", "C", "C", "C", "C", "C", "C", "C", "C", "C", "C", "C", "C", "C", "C", "C", "C", "C", "C", "C", "C", "C", "C", "C", "C", "C", "C", "C", "C", "C", "C", "C", "C", "C", "C", "C", "C", "C", "C", "C", "C", "C", "C", "C", "C", "C", "C", "C", "C", "C", "C", "C", "C", "C", "C", "C", "C", "C", "C", "C", "C", "C", "C", "C", "C", "C", "C", "C", "C", "C", "C", "C", "C", "C", "C", "C", "C", "C", "C", "C", "C", "C", "C", "C", "C", "C", "C", "C", "C", "C", "C", "C", "C", "C", "C", "C", "C", "C", "C", "C", "C", "C", "C", "C", "C", "C", "C", "C", "C", "C", "C", "C", "C", "C", "C", "C", "C", "C", "C", "C", "C", "C", "C", "C", "C", "C", "C", "C", "C", "C", "C", "C", "C", "C", "C", "C", "C", "C", "C", "C", "C", "C", "C", "C", "C", "C", "C", "C", "C", "C", "C", "C", "C", "C", "C", "C", "F", "F", "F", "F", "F", "F", "F", "F", "F", "F", "F", "F", "Hf", "Hf", "Ge", "Ge", "Ge", "Ge", "Ge", "Ge", "Ge", "Ge", "Hf", "Hf", "Hf", "Hf", "Ge", "Ge", "Ge", "Ge", "Ge", "Ge", "Ge", "Ge", "Hf", "Hf", "Hf", "Hf"], "cartesian_positions_angstrom": [[-2.624, 5.798, -15.202], [-6.402, 5.805, -15.205], [-2.623, 2.242, -14.982], [-6.402, 2.235, -14.984], [-2.624, 0.296, -13.372], [-2.626, 4.188, -13.356], [-6.402, 4.181, -13.378], [-6.404, 0.291, -13.355], [-4.511, 2.235, -12.847], [-0.737, 2.239, -12.841], [-5.038, 3.118, -10.7], [0.012, 3.124, -10.701], [-2.515, 3.134, -10.659], [-0.005, 6.685, -10.62], [-5.024, 6.682, -10.614], [-2.519, 6.706, -10.6], [-3.782, 1.289, -10.683], [-1.26, 1.286, -10.684], [-6.297, 1.275, -10.638], [-1.249, 4.842, -10.603], [-6.294, 4.827, -10.585], [-3.793, 4.827, -10.576], [-2.518, 2.626, -9.373], [0.002, 2.629, -9.39], [-5.036, 2.628, -9.381], [-0.004, 6.19, -9.349], [-3.775, 1.799, -9.382], [-5.036, 6.193, -9.344], [-1.259, 1.805, -9.38], [-2.519, 6.185, -9.345], [-6.295, 1.802, -9.378], [-1.26, 5.364, -9.347], [-3.778, 5.366, -9.332], [-6.295, 5.368, -9.337], [-2.511, 0.01, -8.17], [-2.512, 3.566, -8.174], [-0.0, 3.57, -8.185], [0.001, 0.01, -8.169], [-5.034, 3.571, -8.179], [-5.035, 0.013, -8.166], [-1.254, 0.866, -8.177], [-3.775, 0.865, -8.176], [-1.257, 4.43, -8.169], [-6.293, 0.872, -8.169], [-3.772, 4.425, -8.16], [-6.292, 4.434, -8.166], [-2.518, 2.668, -6.917], [-0.0, 2.663, -6.922], [-2.516, 6.228, -6.906], [-5.035, 2.66, -6.918], [-3.777, 1.778, -6.92], [-1.258, 1.778, -6.92], [-5.034, 6.221, -6.909], [-6.296, 1.777, -6.915], [-1.259, 5.334, -6.911], [0.0, 6.228, -6.909], [-3.775, 5.333, -6.903], [-6.297, 5.334, -6.91], [-2.518, -0.003, -5.656], [-3.774, 0.884, -5.661], [-2.516, 3.554, -5.655], [0.002, 3.557, -5.665], [-5.036, 3.559, -5.66], [-6.294, 0.887, -5.658], [-5.034, -0.004, -5.658], [-1.259, 0.886, -5.659], [0.001, -0.004, -5.656], [-1.259, 4.448, -5.654], [-6.296, 4.452, -5.656], [-3.774, 4.447, -5.652], [-7.552, 6.23, -4.394], [0.006, 2.666, -4.405], [-5.034, 6.227, -4.398], [-1.257, 5.343, -4.401], [-5.038, 2.665, -4.402], [-2.516, 2.668, -4.401], [-3.777, 1.781, -4.407], [-6.295, 1.776, -4.403], [-1.257, 1.781, -4.404], [-2.519, 6.231, -4.404], [-6.296, 5.338, -4.402], [-3.778, 5.338, -4.397], [0.0, 0.0, -3.147], [-1.259, 4.451, -3.147], [0.0, 3.561, -3.147], [-1.259, 0.89, -3.147], [-5.036, 0.0, -3.147], [-6.294, 4.451, -3.147], [-5.036, 3.561, -3.147], [-6.294, 0.89, -3.147], [-2.518, 0.0, -3.147], [-3.777, 4.451, -3.147], [-2.518, 3.561, -3.147], [-3.777, 0.89, -3.147], [-6.294, 1.78, -1.888], [0.0, 6.231, -1.888], [-6.294, 5.341, -1.888], [0.0, 2.67, -1.888], [-3.777, 1.78, -1.888], [-5.036, 6.231, -1.888], [-3.777, 5.341, -1.888], [-5.036, 2.67, -1.888], [-1.259, 1.78, -1.888], [-2.518, 6.231, -1.888], [-1.259, 5.341, -1.888], [-2.518, 2.67, -1.888], [-5.036, 3.561, -0.629], [-6.294, 0.89, -0.629], [-5.036, 0.0, -0.629], [-6.294, 4.451, -0.629], [-2.518, 3.561, -0.629], [-3.777, 0.89, -0.629], [-2.518, 0.0, -0.629], [-3.777, 4.451, -0.629], [0.0, 3.561, -0.629], [-1.259, 0.89, -0.629], [0.0, 0.0, -0.629], [-1.259, 4.451, -0.629], [-3.777, 5.341, 0.629], [-5.036, 2.67, 0.629], [-3.777, 1.78, 0.629], [-5.036, 6.231, 0.629], [-1.259, 5.341, 0.629], [-2.518, 2.67, 0.629], [-1.259, 1.78, 0.629], [-2.518, 6.231, 0.629], [-6.294, 5.341, 0.629], [-7.553, 2.67, 0.629], [-6.294, 1.78, 0.629], [-7.553, 6.231, 0.629], [-2.518, 0.0, 1.888], [-3.777, 4.451, 1.888], [-2.518, 3.561, 1.888], [-3.777, 0.89, 1.888], [0.0, 0.0, 1.888], [-1.259, 4.451, 1.888], [0.0, 3.561, 1.888], [-1.259, 0.89, 1.888], [-5.036, 0.0, 1.888], [-6.294, 4.451, 1.888], [-5.036, 3.561, 1.888], [-6.294, 0.89, 1.888], [-1.259, 1.78, 3.147], [-2.518, 6.231, 3.147], [-1.259, 5.341, 3.147], [-2.518, 2.67, 3.147], [-6.294, 1.78, 3.147], [-7.553, 6.231, 3.147], [-6.294, 5.341, 3.147], [-7.553, 2.67, 3.147], [-3.777, 1.78, 3.147], [-5.036, 6.231, 3.147], [-3.777, 5.341, 3.147], [-5.036, 2.67, 3.147], [-0.001, 3.564, 4.4], [-0.001, -0.003, 4.4], [-2.521, 3.56, 4.403], [-3.775, 0.887, 4.401], [-3.778, 4.449, 4.409], [-6.297, 0.887, 4.403], [-2.517, 7.118, 4.402], [-1.26, 0.887, 4.408], [-1.262, 4.448, 4.408], [-5.037, 0.0, 4.4], [-5.035, 3.558, 4.406], [-6.292, 4.448, 4.407], [-7.554, 2.674, 5.656], [-2.519, 2.665, 5.651], [-2.519, 6.233, 5.655], [-7.558, 6.234, 5.656], [-1.262, 5.342, 5.667], [-6.298, 1.779, 5.665], [-5.034, 6.234, 5.653], [-3.781, 1.78, 5.662], [-5.039, 2.668, 5.662], [-1.257, 1.781, 5.665], [-3.778, 5.347, 5.669], [-6.295, 5.347, 5.668], [-2.522, 0.012, 6.903], [-2.52, 3.57, 6.897], [-7.553, 0.01, 6.903], [-5.038, 0.015, 6.906], [-7.556, 3.572, 6.903], [-5.039, 3.576, 6.914], [-3.777, 4.43, 6.931], [-3.781, 0.875, 6.932], [-6.296, 0.87, 6.932], [-1.261, 4.433, 6.932], [-1.258, 0.874, 6.933], [-6.296, 4.432, 6.936], [-7.563, 6.209, 8.087], [-2.517, 2.649, 8.079], [-5.044, 6.21, 8.088], [-2.52, 6.214, 8.087], [-0.003, 2.651, 8.089], [-5.036, 2.645, 8.09], [-3.777, 1.826, 8.132], [-6.302, 5.39, 8.131], [-6.297, 1.831, 8.125], [-3.784, 5.395, 8.121], [-1.266, 5.383, 8.141], [-1.26, 1.825, 8.14], [-7.559, 6.845, 9.276], [-2.51, 3.29, 9.263], [-7.551, 3.275, 9.282], [-2.518, 6.837, 9.278], [-5.032, 6.827, 9.319], [-5.052, 3.265, 9.316], [-1.243, 4.984, 9.454], [-3.777, 1.42, 9.487], [-1.264, 1.436, 9.457], [-3.783, 4.984, 9.475], [-6.291, 4.989, 9.489], [-6.292, 1.42, 9.484], [-5.085, 1.898, 11.596], [-5.084, 5.458, 11.597], [-7.155, 0.092, 12.119], [-7.156, 3.655, 12.113], [-3.013, 0.098, 12.123], [-3.012, 3.658, 12.118], [-6.949, 1.876, 13.813], [-6.949, 5.433, 13.813], [-3.215, 1.878, 13.816], [-3.214, 5.434, 13.817], [-5.084, 0.092, 14.625], [-1.306, 0.093, 14.615], [-5.084, 3.653, 14.629], [-1.306, 3.654, 14.619], [-6.97, 0.095, 16.774], [-3.196, 0.095, 16.774], [-6.969, 3.655, 16.802], [-3.196, 3.655, 16.803], [-5.082, 1.877, 16.827], [-1.306, 1.877, 16.825], [-5.082, 5.434, 16.83], [-1.305, 5.433, 16.826], [-6.976, 1.9, 18.998], [-3.196, 1.899, 18.998], [-6.973, 5.409, 19.0], [-3.196, 5.408, 19.002]]}, "structure_relaxed_in_r2scan": {"lattice_angstrom": [[0.0, 7.121, 0.0], [-7.553, 0.0, 0.0], [1.262, 1.398, 36.416]], "species": ["Ge", "Ge", "Ge", "Ge", "Ge", "Ge", "Ge", "Ge", "Hf", "Hf", "F", "F", "F", "F", "F", "F", "F", "F", "F", "F", "F", "F", "C", "C", "C", "C", "C", "C", "C", "C", "C", "C", "C", "C", "C", "C", "C", "C", "C", "C", "C", "C", "C", "C", "C", "C", "C", "C", "C", "C", "C", "C", "C", "C", "C", "C", "C", "C", "C", "C", "C", "C", "C", "C", "C", "C", "C", "C", "C", "C", "C", "C", "C", "C", "C", "C", "C", "C", "C", "C", "C", "C", "C", "C", "C", "C", "C", "C", "C", "C", "C", "C", "C", "C", "C", "C", "C", "C", "C", "C", "C", "C", "C", "C", "C", "C", "C", "C", "C", "C", "C", "C", "C", "C", "C", "C", "C", "C", "C", "C", "C", "C", "C", "C", "C", "C", "C", "C", "C", "C", "C", "C", "C", "C", "C", "C", "C", "C", "C", "C", "C", "C", "C", "C", "C", "C", "C", "C", "C", "C", "C", "C", "C", "C", "C", "C", "C", "C", "C", "C", "C", "C", "C", "C", "C", "C", "C", "C", "C", "C", "C", "C", "C", "C", "C", "C", "C", "C", "C", "C", "C", "C", "C", "C", "C", "C", "C", "C", "C", "C", "C", "C", "C", "C", "C", "C", "C", "C", "C", "C", "C", "C", "F", "F", "F", "F", "F", "F", "F", "F", "F", "F", "F", "F", "Hf", "Hf", "Ge", "Ge", "Ge", "Ge", "Ge", "Ge", "Ge", "Ge", "Hf", "Hf", "Hf", "Hf", "Ge", "Ge", "Ge", "Ge", "Ge", "Ge", "Ge", "Ge", "Hf", "Hf", "Hf", "Hf"], "cartesian_positions_angstrom": [[-2.592, 5.857, -15.847], [-6.369, 5.861, -15.862], [-2.592, 2.301, -15.834], [-6.369, 2.296, -15.84], [-2.591, 0.403, -14.098], [-2.592, 4.196, -14.092], [-6.369, 4.197, -14.107], [-6.369, 0.399, -14.101], [-4.482, 2.298, -13.83], [-0.702, 2.299, -13.828], [-5.041, 3.153, -10.633], [0.002, 3.157, -10.632], [-2.527, 3.152, -10.629], [-0.003, 6.708, -10.628], [-5.032, 6.706, -10.624], [-2.517, 6.714, -10.623], [-3.77, 1.3, -10.631], [-1.26, 1.303, -10.631], [-6.298, 1.306, -10.628], [-1.258, 4.86, -10.626], [-6.297, 4.857, -10.618], [-3.779, 4.863, -10.625], [-2.521, 2.645, -9.382], [-0.001, 2.647, -9.384], [-5.035, 2.639, -9.384], [0.001, 6.206, -9.381], [-3.776, 1.806, -9.382], [-5.036, 6.201, -9.379], [-1.259, 1.814, -9.384], [-2.518, 6.204, -9.381], [-6.297, 1.81, -9.382], [-1.258, 5.371, -9.382], [-3.776, 5.368, -9.381], [-6.296, 5.368, -9.378], [-2.515, 0.014, -8.184], [-2.518, 3.574, -8.182], [-0.003, 3.574, -8.183], [0.001, 0.016, -8.183], [-5.036, 3.573, -8.187], [-5.035, 0.013, -8.184], [-1.258, 0.88, -8.187], [-3.775, 0.876, -8.182], [-1.261, 4.44, -8.186], [-6.293, 0.88, -8.183], [-3.777, 4.438, -8.182], [-6.296, 4.436, -8.183], [-2.517, 2.672, -6.924], [-0.001, 2.67, -6.926], [-2.517, 6.232, -6.927], [-5.036, 2.671, -6.927], [-3.776, 1.784, -6.925], [-1.26, 1.781, -6.926], [-5.036, 6.232, -6.926], [-6.295, 1.783, -6.925], [-1.259, 5.34, -6.927], [-0.002, 6.231, -6.927], [-3.777, 5.343, -6.925], [-6.296, 5.341, -6.926], [-2.516, 0.002, -5.669], [-3.777, 0.892, -5.667], [-2.52, 3.563, -5.665], [-0.003, 3.559, -5.667], [-5.036, 3.561, -5.669], [-6.294, 0.889, -5.667], [-5.034, -0.0, -5.667], [-1.256, 0.89, -5.668], [0.0, -0.002, -5.668], [-1.26, 4.452, -5.668], [-6.296, 4.45, -5.668], [-3.779, 4.454, -5.666], [-7.554, 6.23, -4.406], [0.0, 2.672, -4.405], [-5.04, 6.234, -4.407], [-1.262, 5.34, -4.407], [-5.036, 2.675, -4.409], [-2.516, 2.671, -4.407], [-3.777, 1.781, -4.405], [-6.294, 1.78, -4.408], [-1.258, 1.778, -4.408], [-2.52, 6.233, -4.408], [-6.295, 5.339, -4.407], [-3.78, 5.343, -4.405], [0.0, 0.0, -3.147], [-1.259, 4.451, -3.147], [0.0, 3.561, -3.147], [-1.259, 0.89, -3.147], [-5.036, 0.0, -3.147], [-6.294, 4.451, -3.147], [-5.036, 3.561, -3.147], [-6.294, 0.89, -3.147], [-2.518, 0.0, -3.147], [-3.777, 4.451, -3.147], [-2.518, 3.561, -3.147], [-3.777, 0.89, -3.147], [-6.294, 1.78, -1.888], [0.0, 6.231, -1.888], [-6.294, 5.341, -1.888], [0.0, 2.67, -1.888], [-3.777, 1.78, -1.888], [-5.036, 6.231, -1.888], [-3.777, 5.341, -1.888], [-5.036, 2.67, -1.888], [-1.259, 1.78, -1.888], [-2.518, 6.231, -1.888], [-1.259, 5.341, -1.888], [-2.518, 2.67, -1.888], [-5.036, 3.561, -0.629], [-6.294, 0.89, -0.629], [-5.036, 0.0, -0.629], [-6.294, 4.451, -0.629], [-2.518, 3.561, -0.629], [-3.777, 0.89, -0.629], [-2.518, 0.0, -0.629], [-3.777, 4.451, -0.629], [0.0, 3.561, -0.629], [-1.259, 0.89, -0.629], [0.0, 0.0, -0.629], [-1.259, 4.451, -0.629], [-3.777, 5.341, 0.629], [-5.036, 2.67, 0.629], [-3.777, 1.78, 0.629], [-5.036, 6.231, 0.629], [-1.259, 5.341, 0.629], [-2.518, 2.67, 0.629], [-1.259, 1.78, 0.629], [-2.518, 6.231, 0.629], [-6.294, 5.341, 0.629], [-7.553, 2.67, 0.629], [-6.294, 1.78, 0.629], [-7.553, 6.231, 0.629], [-2.518, 0.0, 1.888], [-3.777, 4.451, 1.888], [-2.518, 3.561, 1.888], [-3.777, 0.89, 1.888], [0.0, 0.0, 1.888], [-1.259, 4.451, 1.888], [0.0, 3.561, 1.888], [-1.259, 0.89, 1.888], [-5.036, 0.0, 1.888], [-6.294, 4.451, 1.888], [-5.036, 3.561, 1.888], [-6.294, 0.89, 1.888], [-1.259, 1.78, 3.147], [-2.518, 6.231, 3.147], [-1.259, 5.341, 3.147], [-2.518, 2.67, 3.147], [-6.294, 1.78, 3.147], [-7.553, 6.231, 3.147], [-6.294, 5.341, 3.147], [-7.553, 2.67, 3.147], [-3.777, 1.78, 3.147], [-5.036, 6.231, 3.147], [-3.777, 5.341, 3.147], [-5.036, 2.67, 3.147], [0.005, 3.561, 4.406], [-0.0, -0.0, 4.405], [-2.514, 3.561, 4.406], [-3.778, 0.891, 4.406], [-3.775, 4.452, 4.406], [-6.294, 0.891, 4.407], [-2.52, 7.121, 4.404], [-1.26, 0.89, 4.407], [-1.255, 4.453, 4.41], [-5.037, -0.0, 4.405], [-5.033, 3.56, 4.406], [-6.29, 4.454, 4.408], [-7.551, 2.672, 5.666], [-2.518, 2.673, 5.665], [-2.516, 6.235, 5.663], [-7.552, 6.233, 5.665], [-1.258, 5.344, 5.67], [-6.293, 1.781, 5.665], [-5.034, 6.229, 5.662], [-3.774, 1.779, 5.666], [-5.034, 2.668, 5.661], [-1.259, 1.782, 5.667], [-3.772, 5.343, 5.665], [-6.295, 5.342, 5.668], [-2.517, 0.012, 6.919], [-2.514, 3.575, 6.919], [-7.553, 0.013, 6.918], [-5.036, 0.015, 6.919], [-7.549, 3.574, 6.92], [-5.032, 3.574, 6.917], [-3.772, 4.438, 6.927], [-3.774, 0.877, 6.928], [-6.296, 0.877, 6.925], [-1.254, 4.438, 6.93], [-1.259, 0.877, 6.929], [-6.292, 4.438, 6.929], [-7.553, 6.209, 8.113], [-2.513, 2.647, 8.114], [-5.036, 6.21, 8.115], [-2.518, 6.207, 8.112], [0.006, 2.649, 8.115], [-5.034, 2.649, 8.112], [-3.776, 1.815, 8.126], [-6.293, 5.373, 8.13], [-6.289, 1.811, 8.127], [-3.779, 5.373, 8.128], [-1.258, 5.371, 8.132], [-1.253, 1.812, 8.131], [-7.55, 6.742, 9.342], [-2.509, 3.194, 9.335], [-7.546, 3.192, 9.339], [-2.524, 6.745, 9.337], [-5.037, 6.741, 9.349], [-5.03, 3.179, 9.346], [-1.263, 4.894, 9.388], [-3.783, 1.339, 9.386], [-1.255, 1.345, 9.389], [-3.784, 4.894, 9.387], [-6.295, 4.893, 9.392], [-6.292, 1.34, 9.391], [-5.107, 1.901, 12.51], [-5.107, 5.496, 12.506], [-7.303, 0.137, 12.706], [-7.287, 3.698, 12.713], [-2.911, 0.137, 12.707], [-2.929, 3.697, 12.714], [-7.046, 1.917, 14.434], [-7.045, 5.478, 14.433], [-3.168, 1.917, 14.434], [-3.169, 5.478, 14.434], [-5.108, 0.136, 15.298], [-1.33, 0.136, 15.369], [-5.107, 3.696, 15.297], [-1.33, 3.697, 15.372], [-6.993, 0.136, 17.5], [-3.221, 0.136, 17.5], [-6.998, 3.696, 17.538], [-3.216, 3.696, 17.538], [-5.107, 1.916, 17.486], [-1.33, 1.913, 17.531], [-5.107, 5.477, 17.487], [-1.33, 5.48, 17.531], [-6.997, 1.884, 19.688], [-3.217, 1.883, 19.688], [-6.994, 5.51, 19.688], [-3.219, 5.51, 19.688]]}}, {"contact_face": "(010)", "contact_strains_percent": [0.8, -6.0], "area_angstrom2": 53.8, "formula": "C192F24Ge24Hf12", "electron_barrier_eV": 0.24, "hole_barrier_eV": 5.05, "interface_energy_J_per_m2": -3.27, "k_mesh": [4, 4, 1], "largest_force_eV_per_angstrom": 0.362, "relaxation_settled": false, "thickest_mixed_layer_angstrom": 0.0, "contact_atoms": 36, "contact_atoms_over_3.6_angstrom_from_the_semiconductors": 36, "structure_from_the_learned_potential": {"lattice_angstrom": [[0.0, 7.121, 0.0], [-7.553, 0.0, 0.0], [1.852, -3.586, 36.208]], "species": ["Ge", "Ge", "Ge", "Ge", "Ge", "Ge", "Ge", "Ge", "Hf", "Hf", "F", "F", "F", "F", "F", "F", "F", "F", "F", "F", "F", "F", "C", "C", "C", "C", "C", "C", "C", "C", "C", "C", "C", "C", "C", "C", "C", "C", "C", "C", "C", "C", "C", "C", "C", "C", "C", "C", "C", "C", "C", "C", "C", "C", "C", "C", "C", "C", "C", "C", "C", "C", "C", "C", "C", "C", "C", "C", "C", "C", "C", "C", "C", "C", "C", "C", "C", "C", "C", "C", "C", "C", "C", "C", "C", "C", "C", "C", "C", "C", "C", "C", "C", "C", "C", "C", "C", "C", "C", "C", "C", "C", "C", "C", "C", "C", "C", "C", "C", "C", "C", "C", "C", "C", "C", "C", "C", "C", "C", "C", "C", "C", "C", "C", "C", "C", "C", "C", "C", "C", "C", "C", "C", "C", "C", "C", "C", "C", "C", "C", "C", "C", "C", "C", "C", "C", "C", "C", "C", "C", "C", "C", "C", "C", "C", "C", "C", "C", "C", "C", "C", "C", "C", "C", "C", "C", "C", "C", "C", "C", "C", "C", "C", "C", "C", "C", "C", "C", "C", "C", "C", "C", "C", "C", "C", "C", "C", "C", "C", "C", "C", "C", "C", "C", "C", "C", "C", "C", "C", "C", "C", "C", "C", "C", "C", "C", "C", "C", "C", "C", "C", "C", "C", "C", "F", "F", "F", "F", "F", "F", "F", "F", "F", "F", "F", "F", "Hf", "Hf", "Ge", "Ge", "Ge", "Ge", "Ge", "Ge", "Ge", "Ge", "Hf", "Hf", "Hf", "Hf", "Ge", "Ge", "Ge", "Ge", "Ge", "Ge", "Ge", "Ge", "Hf", "Hf", "Hf", "Hf"], "cartesian_positions_angstrom": [[-6.296, 3.757, -15.119], [-6.296, 0.196, -15.118], [-2.517, 0.194, -14.994], [-2.517, 3.755, -14.995], [-4.53, 3.772, -13.41], [-4.53, 0.21, -13.41], [-0.51, 0.212, -13.404], [-0.51, 3.772, -13.405], [-2.52, 5.56, -12.779], [-2.522, 2.0, -12.778], [-3.784, 1.402, -10.732], [-1.267, 1.399, -10.736], [-3.769, 4.962, -10.728], [-1.26, 4.962, -10.734], [-6.299, 1.401, -10.697], [-6.299, 4.963, -10.71], [-2.516, 3.244, -10.609], [-2.51, 6.798, -10.61], [-5.021, 6.823, -10.564], [0.001, 3.259, -10.56], [-5.038, 3.262, -10.561], [-7.55, 6.809, -10.574], [-6.293, 5.386, -9.4], [-6.298, 1.818, -9.397], [-3.782, 1.833, -9.389], [-3.775, 5.395, -9.387], [-1.258, 1.825, -9.395], [-1.256, 5.396, -9.393], [-2.517, 2.645, -9.363], [-5.044, 2.654, -9.355], [-5.035, 6.216, -9.358], [-2.516, 6.208, -9.36], [-7.553, 2.648, -9.359], [-7.55, 6.214, -9.364], [-3.775, 0.873, -8.2], [-3.776, 4.434, -8.198], [-1.26, 0.875, -8.199], [-1.256, 4.436, -8.204], [-6.297, 4.439, -8.196], [-6.291, 0.875, -8.187], [-2.517, 0.017, -8.182], [-2.515, 3.577, -8.188], [-7.553, 3.572, -8.172], [-5.038, 3.576, -8.164], [-5.033, 0.012, -8.17], [-7.552, 0.01, -8.174], [-1.26, 5.342, -6.929], [-1.257, 1.784, -6.926], [-3.779, 5.347, -6.926], [-3.781, 1.787, -6.929], [-6.294, 1.789, -6.922], [-6.295, 5.345, -6.932], [-2.517, 6.235, -6.924], [-5.038, 6.233, -6.919], [-5.039, 2.676, -6.913], [-7.553, 2.671, -6.92], [-2.518, 2.675, -6.927], [-7.554, 6.231, -6.92], [-1.264, 4.446, -5.668], [-6.3, 4.452, -5.673], [-3.778, 4.447, -5.663], [-5.041, 3.567, -5.663], [-5.037, 0.005, -5.665], [-3.773, 0.887, -5.665], [-6.294, 0.891, -5.666], [-2.522, 3.56, -5.664], [-1.255, 0.886, -5.669], [-2.513, 0.002, -5.661], [-7.549, 0.006, -5.667], [-7.556, 3.563, -5.665], [-7.552, 6.232, -4.414], [-5.031, 2.67, -4.408], [-3.776, 5.346, -4.406], [-1.256, 5.342, -4.407], [-5.038, 6.231, -4.406], [-1.257, 1.779, -4.407], [-6.295, 5.339, -4.41], [0.0, 2.672, -4.408], [-6.294, 1.784, -4.407], [-2.515, 6.228, -4.406], [-2.517, 2.668, -4.408], [-3.774, 1.78, -4.403], [0.0, 0.0, -3.147], [-1.259, 4.451, -3.147], [0.0, 3.561, -3.147], [-1.259, 0.89, -3.147], [-5.036, 0.0, -3.147], [-6.294, 4.451, -3.147], [-5.036, 3.561, -3.147], [-6.294, 0.89, -3.147], [-2.518, 0.0, -3.147], [-3.777, 4.451, -3.147], [-2.518, 3.561, -3.147], [-3.777, 0.89, -3.147], [-6.294, 1.78, -1.888], [0.0, 6.231, -1.888], [-6.294, 5.341, -1.888], [0.0, 2.67, -1.888], [-3.777, 1.78, -1.888], [-5.036, 6.231, -1.888], [-3.777, 5.341, -1.888], [-5.036, 2.67, -1.888], [-1.259, 1.78, -1.888], [-2.518, 6.231, -1.888], [-1.259, 5.341, -1.888], [-2.518, 2.67, -1.888], [-5.036, 3.561, -0.629], [-6.294, 0.89, -0.629], [-5.036, 0.0, -0.629], [-6.294, 4.451, -0.629], [-2.518, 3.561, -0.629], [-3.777, 0.89, -0.629], [-2.518, 0.0, -0.629], [-3.777, 4.451, -0.629], [0.0, 3.561, -0.629], [-1.259, 0.89, -0.629], [0.0, 0.0, -0.629], [-1.259, 4.451, -0.629], [-3.777, 5.341, 0.629], [-5.036, 2.67, 0.629], [-3.777, 1.78, 0.629], [-5.036, 6.231, 0.629], [-1.259, 5.341, 0.629], [-2.518, 2.67, 0.629], [-1.259, 1.78, 0.629], [-2.518, 6.231, 0.629], [-6.294, 5.341, 0.629], [-7.553, 2.67, 0.629], [-6.294, 1.78, 0.629], [-7.553, 6.231, 0.629], [-2.518, 0.0, 1.888], [-3.777, 4.451, 1.888], [-2.518, 3.561, 1.888], [-3.777, 0.89, 1.888], [0.0, 0.0, 1.888], [-1.259, 4.451, 1.888], [0.0, 3.561, 1.888], [-1.259, 0.89, 1.888], [-5.036, 0.0, 1.888], [-6.294, 4.451, 1.888], [-5.036, 3.561, 1.888], [-6.294, 0.89, 1.888], [-1.259, 1.78, 3.147], [-2.518, 6.231, 3.147], [-1.259, 5.341, 3.147], [-2.518, 2.67, 3.147], [-6.294, 1.78, 3.147], [-7.553, 6.231, 3.147], [-6.294, 5.341, 3.147], [-7.553, 2.67, 3.147], [-3.777, 1.78, 3.147], [-5.036, 6.231, 3.147], [-3.777, 5.341, 3.147], [-5.036, 2.67, 3.147], [-1.26, 4.454, 4.406], [-3.779, 0.892, 4.407], [-2.517, 3.564, 4.405], [-5.037, 3.561, 4.41], [-6.297, 4.45, 4.409], [-6.295, 0.889, 4.407], [-3.778, 4.45, 4.403], [-7.554, 0.004, 4.409], [-7.557, 3.561, 4.411], [-2.52, 0.004, 4.405], [-5.037, 0.002, 4.408], [-1.261, 0.89, 4.402], [-6.301, 5.345, 5.665], [-3.775, 1.781, 5.668], [-0.007, 6.227, 5.666], [-6.294, 1.781, 5.663], [-3.784, 5.34, 5.661], [0.002, 2.665, 5.67], [-1.266, 5.343, 5.664], [-1.255, 1.778, 5.664], [-2.526, 6.23, 5.666], [-5.036, 2.664, 5.668], [-5.04, 6.226, 5.667], [-2.514, 2.668, 5.668], [-1.264, 0.892, 6.92], [-6.294, 4.452, 6.923], [-3.78, 4.451, 6.915], [-6.298, 0.888, 6.92], [-1.265, 4.453, 6.916], [-3.778, 0.888, 6.92], [-0.007, 0.002, 6.93], [-7.558, 3.566, 6.926], [-5.037, 0.004, 6.926], [-5.036, 3.559, 6.928], [-2.519, 0.002, 6.931], [-2.521, 3.564, 6.931], [-3.776, 5.353, 8.167], [-1.258, 5.346, 8.169], [-1.269, 1.793, 8.172], [-3.783, 1.79, 8.172], [-6.302, 1.796, 8.18], [-6.294, 5.357, 8.18], [-7.556, 6.21, 8.202], [-5.04, 2.653, 8.198], [-2.514, 6.216, 8.201], [-5.036, 6.213, 8.193], [-0.01, 2.654, 8.198], [-2.526, 2.655, 8.195], [-6.3, 0.863, 9.358], [-6.3, 4.424, 9.354], [-1.266, 0.871, 9.358], [-3.774, 4.432, 9.352], [-3.779, 0.873, 9.36], [-1.268, 4.432, 9.357], [-0.005, 0.05, 9.389], [-0.008, 3.61, 9.388], [-5.037, 3.611, 9.39], [-5.039, 0.049, 9.386], [-2.524, 0.038, 9.412], [-2.522, 3.601, 9.405], [-1.248, 1.486, 10.556], [-3.788, 5.048, 10.553], [-3.792, 1.489, 10.559], [-1.254, 5.054, 10.552], [-6.293, 5.027, 10.601], [-6.288, 1.464, 10.6], [-2.532, 6.754, 10.729], [-2.521, 3.193, 10.717], [0.007, 3.195, 10.743], [0.005, 6.749, 10.739], [-5.032, 3.192, 10.744], [-5.048, 6.749, 10.737], [-6.329, 3.748, 12.774], [-6.331, 0.187, 12.773], [-4.316, 5.522, 13.401], [-4.316, 1.96, 13.401], [-0.786, 1.958, 13.403], [-0.786, 5.518, 13.404], [-6.326, 1.948, 14.988], [-6.326, 5.509, 14.989], [-2.549, 1.953, 15.117], [-2.549, 5.514, 15.117], [-4.475, 0.171, 15.928], [-4.475, 3.732, 15.928], [-0.624, 0.17, 15.929], [-0.624, 3.731, 15.929], [-2.551, 0.174, 18.095], [-2.551, 3.734, 18.095], [-6.325, 0.174, 18.082], [-6.325, 3.735, 18.082], [-4.436, 1.954, 18.105], [-4.436, 5.515, 18.105], [-0.662, 1.954, 18.118], [-0.662, 5.515, 18.118], [-2.52, 1.951, 20.276], [-2.52, 5.512, 20.276], [-6.365, 1.953, 20.274], [-6.365, 5.513, 20.274]]}, "structure_relaxed_in_r2scan": {"lattice_angstrom": [[0.0, 7.121, 0.0], [-7.553, 0.0, 0.0], [1.844, -3.566, 37.431]], "species": ["Ge", "Ge", "Ge", "Ge", "Ge", "Ge", "Ge", "Ge", "Hf", "Hf", "F", "F", "F", "F", "F", "F", "F", "F", "F", "F", "F", "F", "C", "C", "C", "C", "C", "C", "C", "C", "C", "C", "C", "C", "C", "C", "C", "C", "C", "C", "C", "C", "C", "C", "C", "C", "C", "C", "C", "C", "C", "C", "C", "C", "C", "C", "C", "C", "C", "C", "C", "C", "C", "C", "C", "C", "C", "C", "C", "C", "C", "C", "C", "C", "C", "C", "C", "C", "C", "C", "C", "C", "C", "C", "C", "C", "C", "C", "C", "C", "C", "C", "C", "C", "C", "C", "C", "C", "C", "C", "C", "C", "C", "C", "C", "C", "C", "C", "C", "C", "C", "C", "C", "C", "C", "C", "C", "C", "C", "C", "C", "C", "C", "C", "C", "C", "C", "C", "C", "C", "C", "C", "C", "C", "C", "C", "C", "C", "C", "C", "C", "C", "C", "C", "C", "C", "C", "C", "C", "C", "C", "C", "C", "C", "C", "C", "C", "C", "C", "C", "C", "C", "C", "C", "C", "C", "C", "C", "C", "C", "C", "C", "C", "C", "C", "C", "C", "C", "C", "C", "C", "C", "C", "C", "C", "C", "C", "C", "C", "C", "C", "C", "C", "C", "C", "C", "C", "C", "C", "C", "C", "C", "C", "C", "C", "C", "C", "C", "C", "C", "C", "C", "C", "C", "F", "F", "F", "F", "F", "F", "F", "F", "F", "F", "F", "F", "Hf", "Hf", "Ge", "Ge", "Ge", "Ge", "Ge", "Ge", "Ge", "Ge", "Hf", "Hf", "Hf", "Hf", "Ge", "Ge", "Ge", "Ge", "Ge", "Ge", "Ge", "Ge", "Hf", "Hf", "Hf", "Hf"], "cartesian_positions_angstrom": [[-6.282, 3.69, -15.686], [-6.282, 0.129, -15.687], [-2.505, 0.129, -15.795], [-2.505, 3.69, -15.795], [-4.49, 3.687, -14.072], [-4.49, 0.126, -14.072], [-0.513, 0.126, -14.067], [-0.513, 3.686, -14.066], [-2.506, 5.47, -13.696], [-2.506, 1.908, -13.697], [-3.775, 1.352, -10.668], [-1.246, 1.353, -10.671], [-3.774, 4.914, -10.666], [-1.243, 4.926, -10.667], [-6.287, 1.351, -10.651], [-6.29, 4.916, -10.649], [-2.52, 3.201, -10.602], [-2.515, 6.764, -10.601], [-5.04, 6.765, -10.596], [-0.002, 3.202, -10.592], [-5.036, 3.198, -10.596], [-7.557, 6.759, -10.598], [-6.293, 5.381, -9.39], [-6.293, 1.817, -9.392], [-3.778, 1.82, -9.399], [-3.777, 5.383, -9.398], [-1.255, 1.815, -9.402], [-1.256, 5.383, -9.397], [-2.514, 2.648, -9.376], [-5.038, 2.655, -9.375], [-5.037, 6.217, -9.376], [-2.516, 6.213, -9.375], [-7.552, 2.652, -9.373], [-7.551, 6.217, -9.375], [-3.778, 0.881, -8.195], [-3.777, 4.44, -8.195], [-1.258, 0.882, -8.196], [-1.257, 4.442, -8.196], [-6.297, 4.44, -8.193], [-6.295, 0.88, -8.192], [-2.518, 0.016, -8.182], [-2.516, 3.575, -8.185], [-7.552, 3.577, -8.181], [-5.039, 3.578, -8.18], [-5.038, 0.018, -8.181], [-7.552, 0.018, -8.181], [-1.258, 5.347, -6.93], [-1.258, 1.788, -6.93], [-3.778, 5.347, -6.929], [-3.778, 1.788, -6.928], [-6.296, 1.787, -6.931], [-6.295, 5.345, -6.933], [-2.518, 6.234, -6.926], [-5.037, 6.236, -6.928], [-5.037, 2.677, -6.927], [-7.554, 2.677, -6.928], [-2.518, 2.675, -6.926], [-7.552, 6.235, -6.93], [-1.256, 4.453, -5.671], [-6.295, 4.454, -5.672], [-3.778, 4.453, -5.669], [-5.038, 3.562, -5.668], [-5.038, 0.001, -5.669], [-3.779, 0.892, -5.67], [-6.294, 0.893, -5.672], [-2.516, 3.561, -5.666], [-1.257, 0.894, -5.67], [-2.518, 0.003, -5.668], [-7.552, 0.0, -5.671], [-7.551, 3.56, -5.668], [-7.553, 6.235, -4.41], [-5.037, 2.674, -4.408], [-3.777, 5.343, -4.406], [-1.258, 5.342, -4.406], [-5.036, 6.235, -4.409], [-1.257, 1.781, -4.405], [-6.295, 5.342, -4.41], [0.0, 2.674, -4.408], [-6.295, 1.781, -4.409], [-2.517, 6.234, -4.409], [-2.517, 2.671, -4.407], [-3.778, 1.782, -4.406], [0.0, 0.0, -3.147], [-1.259, 4.451, -3.147], [0.0, 3.561, -3.147], [-1.259, 0.89, -3.147], [-5.036, 0.0, -3.147], [-6.294, 4.451, -3.147], [-5.036, 3.561, -3.147], [-6.294, 0.89, -3.147], [-2.518, 0.0, -3.147], [-3.777, 4.451, -3.147], [-2.518, 3.561, -3.147], [-3.777, 0.89, -3.147], [-6.294, 1.78, -1.888], [0.0, 6.231, -1.888], [-6.294, 5.341, -1.888], [0.0, 2.67, -1.888], [-3.777, 1.78, -1.888], [-5.036, 6.231, -1.888], [-3.777, 5.341, -1.888], [-5.036, 2.67, -1.888], [-1.259, 1.78, -1.888], [-2.518, 6.231, -1.888], [-1.259, 5.341, -1.888], [-2.518, 2.67, -1.888], [-5.036, 3.561, -0.629], [-6.294, 0.89, -0.629], [-5.036, 0.0, -0.629], [-6.294, 4.451, -0.629], [-2.518, 3.561, -0.629], [-3.777, 0.89, -0.629], [-2.518, 0.0, -0.629], [-3.777, 4.451, -0.629], [0.0, 3.561, -0.629], [-1.259, 0.89, -0.629], [0.0, 0.0, -0.629], [-1.259, 4.451, -0.629], [-3.777, 5.341, 0.629], [-5.036, 2.67, 0.629], [-3.777, 1.78, 0.629], [-5.036, 6.231, 0.629], [-1.259, 5.341, 0.629], [-2.518, 2.67, 0.629], [-1.259, 1.78, 0.629], [-2.518, 6.231, 0.629], [-6.294, 5.341, 0.629], [-7.553, 2.67, 0.629], [-6.294, 1.78, 0.629], [-7.553, 6.231, 0.629], [-2.518, 0.0, 1.888], [-3.777, 4.451, 1.888], [-2.518, 3.561, 1.888], [-3.777, 0.89, 1.888], [0.0, 0.0, 1.888], [-1.259, 4.451, 1.888], [0.0, 3.561, 1.888], [-1.259, 0.89, 1.888], [-5.036, 0.0, 1.888], [-6.294, 4.451, 1.888], [-5.036, 3.561, 1.888], [-6.294, 0.89, 1.888], [-1.259, 1.78, 3.147], [-2.518, 6.231, 3.147], [-1.259, 5.341, 3.147], [-2.518, 2.67, 3.147], [-6.294, 1.78, 3.147], [-7.553, 6.231, 3.147], [-6.294, 5.341, 3.147], [-7.553, 2.67, 3.147], [-3.777, 1.78, 3.147], [-5.036, 6.231, 3.147], [-3.777, 5.341, 3.147], [-5.036, 2.67, 3.147], [-1.259, 4.456, 4.409], [-3.776, 0.895, 4.408], [-2.517, 3.562, 4.41], [-5.034, 3.561, 4.408], [-6.293, 4.454, 4.408], [-6.295, 0.892, 4.407], [-3.776, 4.455, 4.408], [-7.554, -0.001, 4.408], [-7.554, 3.562, 4.407], [-2.518, 0.002, 4.411], [-5.033, 0.002, 4.408], [-1.258, 0.894, 4.408], [-6.294, 5.342, 5.668], [-3.774, 1.779, 5.669], [-0.001, 6.233, 5.673], [-6.292, 1.779, 5.668], [-3.775, 5.339, 5.669], [0.0, 2.671, 5.67], [-1.26, 5.341, 5.669], [-1.26, 1.778, 5.67], [-2.518, 6.232, 5.673], [-5.033, 2.672, 5.672], [-5.034, 6.232, 5.672], [-2.517, 2.672, 5.671], [-1.259, 0.893, 6.928], [-6.294, 4.453, 6.925], [-3.775, 4.453, 6.927], [-6.293, 0.892, 6.926], [-1.259, 4.455, 6.926], [-3.776, 0.894, 6.927], [0.001, 0.006, 6.933], [-7.554, 3.564, 6.932], [-5.034, 0.005, 6.932], [-5.035, 3.566, 6.932], [-2.518, 0.004, 6.935], [-2.516, 3.563, 6.933], [-3.772, 5.352, 8.18], [-1.256, 5.353, 8.181], [-1.261, 1.792, 8.183], [-3.776, 1.793, 8.181], [-6.296, 1.791, 8.183], [-6.291, 5.352, 8.183], [-7.55, 6.219, 8.2], [-5.036, 2.657, 8.199], [-2.516, 6.216, 8.199], [-5.031, 6.217, 8.198], [-0.001, 2.658, 8.201], [-2.518, 2.658, 8.199], [-6.293, 0.87, 9.374], [-6.292, 4.429, 9.373], [-1.261, 0.873, 9.376], [-3.775, 4.433, 9.373], [-3.774, 0.871, 9.372], [-1.261, 4.434, 9.373], [-0.001, 0.042, 9.402], [-0.002, 3.601, 9.405], [-5.032, 3.598, 9.405], [-5.033, 0.039, 9.402], [-2.517, 0.036, 9.402], [-2.518, 3.598, 9.402], [-1.255, 1.437, 10.587], [-3.776, 5.0, 10.582], [-3.776, 1.44, 10.58], [-1.259, 5.0, 10.583], [-6.289, 5.003, 10.598], [-6.291, 1.446, 10.598], [-2.519, 6.71, 10.67], [-2.526, 3.151, 10.672], [0.008, 3.156, 10.695], [-0.0, 6.724, 10.695], [-5.034, 3.152, 10.693], [-5.038, 6.714, 10.689], [-6.33, 3.685, 13.493], [-6.33, 0.124, 13.496], [-4.351, 5.462, 13.904], [-4.351, 1.902, 13.904], [-0.767, 1.9, 13.9], [-0.767, 5.46, 13.9], [-6.332, 1.905, 15.614], [-6.332, 5.464, 15.614], [-2.555, 1.905, 15.516], [-2.555, 5.464, 15.516], [-4.424, 0.123, 16.438], [-4.424, 3.684, 16.44], [-0.693, 0.124, 16.448], [-0.692, 3.684, 16.45], [-2.567, 0.123, 18.589], [-2.567, 3.683, 18.59], [-6.317, 0.123, 18.574], [-6.317, 3.683, 18.575], [-4.428, 1.903, 18.67], [-4.428, 5.464, 18.67], [-0.675, 1.903, 18.688], [-0.675, 5.464, 18.688], [-2.573, 1.903, 20.819], [-2.573, 5.464, 20.819], [-6.296, 1.903, 20.81], [-6.296, 5.464, 20.81]]}}, {"contact_face": "(110)", "contact_strains_percent": [-2.6, -5.0], "area_angstrom2": 53.8, "formula": "C168F24Ge32Hf16", "electron_barrier_eV": 0.27, "hole_barrier_eV": 5.02, "interface_energy_J_per_m2": -3.14, "k_mesh": [4, 4, 1], "largest_force_eV_per_angstrom": 0.356, "relaxation_settled": false, "thickest_mixed_layer_angstrom": 0.0, "contact_atoms": 48, "contact_atoms_over_3.6_angstrom_from_the_semiconductors": 48, "structure_from_the_learned_potential": {"lattice_angstrom": [[0.0, 7.121, 0.0], [-7.553, 0.0, 0.0], [-0.34, 3.559, 37.222]], "species": ["Hf", "Hf", "Ge", "Ge", "Ge", "Ge", "Ge", "Ge", "Ge", "Ge", "Hf", "Hf", "F", "F", "F", "F", "F", "F", "F", "F", "F", "F", "F", "F", "C", "C", "C", "C", "C", "C", "C", "C", "C", "C", "C", "C", "C", "C", "C", "C", "C", "C", "C", "C", "C", "C", "C", "C", "C", "C", "C", "C", "C", "C", "C", "C", "C", "C", "C", "C", "C", "C", "C", "C", "C", "C", "C", "C", "C", "C", "C", "C", "C", "C", "C", "C", "C", "C", "C", "C", "C", "C", "C", "C", "C", "C", "C", "C", "C", "C", "C", "C", "C", "C", "C", "C", "C", "C", "C", "C", "C", "C", "C", "C", "C", "C", "C", "C", "C", "C", "C", "C", "C", "C", "C", "C", "C", "C", "C", "C", "C", "C", "C", "C", "C", "C", "C", "C", "C", "C", "C", "C", "C", "C", "C", "C", "C", "C", "C", "C", "C", "C", "C", "C", "C", "C", "C", "C", "C", "C", "C", "C", "C", "C", "C", "C", "C", "C", "C", "C", "C", "C", "C", "C", "C", "C", "C", "C", "C", "C", "C", "C", "C", "C", "C", "C", "C", "C", "C", "C", "C", "C", "C", "C", "C", "C", "C", "C", "C", "C", "C", "C", "F", "F", "F", "F", "F", "F", "F", "F", "F", "F", "F", "F", "Hf", "Hf", "Ge", "Ge", "Ge", "Ge", "Ge", "Ge", "Ge", "Ge", "Hf", "Hf", "Hf", "Hf", "Ge", "Ge", "Ge", "Ge", "Ge", "Ge", "Ge", "Ge", "Hf", "Hf", "Hf", "Hf", "Ge", "Ge", "Ge", "Ge", "Ge", "Ge", "Ge", "Ge", "Hf", "Hf"], "cartesian_positions_angstrom": [[-6.268, 5.986, -14.388], [-6.269, 2.426, -14.388], [-4.139, 0.654, -13.778], [-4.139, 4.215, -13.778], [-1.399, 2.419, -13.145], [-1.399, 5.979, -13.145], [-7.366, 4.195, -12.418], [-7.366, 0.634, -12.417], [-4.701, 2.439, -12.052], [-4.701, 6.0, -12.052], [-2.575, 0.632, -11.484], [-2.575, 4.192, -11.483], [-1.272, 1.302, -9.451], [-1.278, 4.868, -9.449], [-3.772, 4.858, -9.441], [-6.296, 1.301, -9.419], [-3.772, 1.296, -9.442], [-6.29, 4.859, -9.413], [-2.522, 6.584, -9.358], [-2.509, 3.016, -9.358], [-0.009, 3.017, -9.332], [-0.015, 6.576, -9.325], [-5.024, 2.997, -9.304], [-5.018, 6.565, -9.296], [-6.295, 0.856, -8.126], [-6.29, 4.411, -8.123], [-1.256, 0.854, -8.121], [-1.256, 4.411, -8.121], [-3.778, 4.403, -8.113], [-7.549, 3.585, -8.102], [-7.553, 0.026, -8.097], [-3.776, 0.85, -8.108], [-2.513, 0.034, -8.088], [-2.516, 3.594, -8.091], [-5.037, 0.03, -8.082], [-5.035, 3.582, -8.087], [-1.257, 5.359, -6.925], [-6.293, 1.798, -6.922], [-1.26, 1.801, -6.928], [-3.778, 5.359, -6.927], [-6.295, 5.359, -6.928], [-3.773, 1.804, -6.92], [-2.516, 6.218, -6.912], [-0.0, 2.66, -6.91], [-0.0, 6.22, -6.906], [-2.514, 2.657, -6.913], [-5.038, 6.221, -6.902], [-5.036, 2.66, -6.903], [-1.259, 4.446, -5.659], [-1.262, 0.887, -5.661], [-6.294, 0.887, -5.658], [-3.774, 4.447, -5.658], [-3.776, 0.888, -5.657], [-6.293, 4.453, -5.66], [-2.52, 0.0, -5.651], [-7.552, 3.562, -5.655], [-2.519, 3.563, -5.657], [-7.554, 7.122, -5.652], [-5.036, 0.001, -5.651], [-5.032, 3.562, -5.654], [-3.778, 5.343, -4.401], [-3.774, 1.783, -4.4], [-2.519, 6.236, -4.396], [-6.293, 1.781, -4.402], [-5.034, 2.674, -4.399], [0.003, 2.676, -4.399], [-6.295, 5.344, -4.398], [-5.036, 6.237, -4.397], [-1.257, 1.785, -4.399], [-0.0, 6.234, -4.396], [-2.518, 2.674, -4.405], [-1.261, 5.344, -4.4], [0.0, 0.0, -3.147], [-1.259, 4.451, -3.147], [0.0, 3.561, -3.147], [-1.259, 0.89, -3.147], [-5.036, 0.0, -3.147], [-6.294, 4.451, -3.147], [-5.036, 3.561, -3.147], [-6.294, 0.89, -3.147], [-2.518, 0.0, -3.147], [-3.777, 4.451, -3.147], [-2.518, 3.561, -3.147], [-3.777, 0.89, -3.147], [-6.294, 1.78, -1.888], [0.0, 6.231, -1.888], [-6.294, 5.341, -1.888], [0.0, 2.67, -1.888], [-3.777, 1.78, -1.888], [-5.036, 6.231, -1.888], [-3.777, 5.341, -1.888], [-5.036, 2.67, -1.888], [-1.259, 1.78, -1.888], [-2.518, 6.231, -1.888], [-1.259, 5.341, -1.888], [-2.518, 2.67, -1.888], [-5.036, 3.561, -0.629], [-6.294, 0.89, -0.629], [-5.036, 0.0, -0.629], [-6.294, 4.451, -0.629], [-2.518, 3.561, -0.629], [-3.777, 0.89, -0.629], [-2.518, 0.0, -0.629], [-3.777, 4.451, -0.629], [0.0, 3.561, -0.629], [-1.259, 0.89, -0.629], [0.0, 0.0, -0.629], [-1.259, 4.451, -0.629], [-3.777, 5.341, 0.629], [-5.036, 2.67, 0.629], [-3.777, 1.78, 0.629], [-5.036, 6.231, 0.629], [-1.259, 5.341, 0.629], [-2.518, 2.67, 0.629], [-1.259, 1.78, 0.629], [-2.518, 6.231, 0.629], [-6.294, 5.341, 0.629], [-7.553, 2.67, 0.629], [-6.294, 1.78, 0.629], [-7.553, 6.231, 0.629], [-2.518, 0.0, 1.888], [-3.777, 4.451, 1.888], [-2.518, 3.561, 1.888], [-3.777, 0.89, 1.888], [0.0, 0.0, 1.888], [-1.259, 4.451, 1.888], [0.0, 3.561, 1.888], [-1.259, 0.89, 1.888], [-5.036, 0.0, 1.888], [-6.294, 4.451, 1.888], [-5.036, 3.561, 1.888], [-6.294, 0.89, 1.888], [-1.259, 1.78, 3.147], [-2.518, 6.231, 3.147], [-1.259, 5.341, 3.147], [-2.518, 2.67, 3.147], [-6.294, 1.78, 3.147], [-7.553, 6.231, 3.147], [-6.294, 5.341, 3.147], [-7.553, 2.67, 3.147], [-3.777, 1.78, 3.147], [-5.036, 6.231, 3.147], [-3.777, 5.341, 3.147], [-5.036, 2.67, 3.147], [-1.255, 0.893, 4.4], [-6.297, 4.455, 4.4], [-3.776, 0.895, 4.405], [-2.518, 3.564, 4.405], [-1.256, 4.454, 4.396], [-6.294, 0.892, 4.396], [-3.776, 4.456, 4.401], [-5.031, 0.002, 4.403], [-5.035, 3.564, 4.405], [0.001, 3.56, 4.398], [-2.518, -0.001, 4.4], [0.001, -0.004, 4.401], [-3.777, 1.783, 5.659], [-1.251, 5.344, 5.652], [-1.261, 1.785, 5.652], [-3.771, 5.343, 5.655], [-6.292, 5.34, 5.657], [-6.295, 1.78, 5.656], [-2.515, 6.228, 5.662], [0.007, 6.236, 5.665], [-2.521, 2.672, 5.662], [-5.036, 2.667, 5.665], [-7.555, 2.674, 5.659], [-5.034, 6.225, 5.66], [-1.252, 4.441, 6.908], [-3.779, 0.868, 6.912], [-1.256, 0.882, 6.902], [-6.294, 0.882, 6.914], [-3.776, 4.436, 6.914], [-6.29, 4.442, 6.914], [-2.516, 3.585, 6.928], [-5.034, 3.584, 6.929], [-2.514, 0.019, 6.928], [0.004, 0.02, 6.933], [-7.546, 3.582, 6.928], [-5.041, 0.017, 6.928], [-3.781, 1.808, 8.089], [-3.779, 5.378, 8.092], [-1.255, 1.811, 8.085], [-1.247, 5.369, 8.094], [-2.514, 6.19, 8.118], [-2.519, 2.63, 8.113], [-6.293, 1.804, 8.104], [-6.3, 5.363, 8.106], [-5.035, 2.637, 8.126], [-5.042, 6.194, 8.124], [0.007, 6.2, 8.129], [-7.551, 2.637, 8.128], [-1.259, 1.228, 9.308], [-1.248, 4.784, 9.315], [-6.272, 1.219, 9.325], [-6.283, 4.786, 9.33], [-3.779, 1.234, 9.368], [-3.767, 4.796, 9.366], [-7.55, 6.635, 9.424], [-7.555, 3.08, 9.423], [-2.527, 3.075, 9.446], [-2.513, 6.637, 9.449], [-5.015, 3.089, 9.461], [-5.025, 6.645, 9.458], [-3.748, 2.41, 11.489], [-3.748, 5.971, 11.487], [-1.623, 0.658, 12.054], [-1.623, 4.22, 12.054], [-6.492, 2.414, 12.442], [-6.492, 5.975, 12.442], [-4.909, 0.637, 13.162], [-4.909, 4.199, 13.162], [-2.176, 2.43, 13.78], [-2.176, 5.991, 13.78], [-7.603, 0.644, 14.395], [-7.603, 4.205, 14.394], [-4.702, 5.984, 15.212], [-4.702, 2.423, 15.211], [-2.616, 0.649, 15.795], [-2.615, 4.21, 15.795], [0.073, 5.985, 16.459], [0.073, 2.425, 16.459], [-5.775, 0.644, 16.983], [-5.775, 4.205, 16.983], [-3.122, 5.987, 17.638], [-3.122, 2.426, 17.638], [-1.037, 0.644, 18.196], [-1.037, 4.205, 18.196], [-5.614, 5.985, 19.04], [-5.614, 2.424, 19.04], [-3.528, 0.648, 19.591], [-3.528, 4.209, 19.591], [-0.876, 5.985, 20.252], [-0.876, 2.424, 20.252], [-6.723, 0.644, 20.773], [-6.723, 4.205, 20.773], [-4.033, 5.988, 21.434], [-4.033, 2.428, 21.434], [-1.949, 0.642, 22.026], [-1.949, 4.203, 22.026]]}, "structure_relaxed_in_r2scan": {"lattice_angstrom": [[0.0, 7.121, 0.0], [-7.553, 0.0, 0.0], [-0.337, 3.58, 38.057]], "species": ["Hf", "Hf", "Ge", "Ge", "Ge", "Ge", "Ge", "Ge", "Ge", "Ge", "Hf", "Hf", "F", "F", "F", "F", "F", "F", "F", "F", "F", "F", "F", "F", "C", "C", "C", "C", "C", "C", "C", "C", "C", "C", "C", "C", "C", "C", "C", "C", "C", "C", "C", "C", "C", "C", "C", "C", "C", "C", "C", "C", "C", "C", "C", "C", "C", "C", "C", "C", "C", "C", "C", "C", "C", "C", "C", "C", "C", "C", "C", "C", "C", "C", "C", "C", "C", "C", "C", "C", "C", "C", "C", "C", "C", "C", "C", "C", "C", "C", "C", "C", "C", "C", "C", "C", "C", "C", "C", "C", "C", "C", "C", "C", "C", "C", "C", "C", "C", "C", "C", "C", "C", "C", "C", "C", "C", "C", "C", "C", "C", "C", "C", "C", "C", "C", "C", "C", "C", "C", "C", "C", "C", "C", "C", "C", "C", "C", "C", "C", "C", "C", "C", "C", "C", "C", "C", "C", "C", "C", "C", "C", "C", "C", "C", "C", "C", "C", "C", "C", "C", "C", "C", "C", "C", "C", "C", "C", "C", "C", "C", "C", "C", "C", "C", "C", "C", "C", "C", "C", "C", "C", "C", "C", "C", "C", "C", "C", "C", "C", "C", "C", "F", "F", "F", "F", "F", "F", "F", "F", "F", "F", "F", "F", "Hf", "Hf", "Ge", "Ge", "Ge", "Ge", "Ge", "Ge", "Ge", "Ge", "Hf", "Hf", "Hf", "Hf", "Ge", "Ge", "Ge", "Ge", "Ge", "Ge", "Ge", "Ge", "Hf", "Hf", "Hf", "Hf", "Ge", "Ge", "Ge", "Ge", "Ge", "Ge", "Ge", "Ge", "Hf", "Hf"], "cartesian_positions_angstrom": [[-6.204, 5.915, -14.869], [-6.204, 2.355, -14.869], [-4.118, 0.574, -14.306], [-4.118, 4.134, -14.306], [-1.213, 2.355, -13.708], [-1.214, 5.915, -13.707], [-7.202, 4.136, -12.852], [-7.202, 0.575, -12.853], [-4.628, 2.355, -12.479], [-4.627, 5.916, -12.478], [-2.514, 0.576, -12.214], [-2.514, 4.134, -12.216], [-1.257, 1.326, -9.406], [-1.258, 4.895, -9.407], [-3.774, 4.893, -9.398], [-6.298, 1.336, -9.392], [-3.771, 1.33, -9.399], [-6.287, 4.887, -9.396], [-2.518, 6.604, -9.354], [-2.516, 3.046, -9.355], [0.002, 3.034, -9.344], [-0.004, 6.6, -9.346], [-5.029, 3.038, -9.337], [-5.029, 6.596, -9.337], [-6.294, 0.86, -8.134], [-6.292, 4.419, -8.134], [-1.257, 0.856, -8.132], [-1.255, 4.418, -8.133], [-3.777, 4.416, -8.127], [-7.549, 3.583, -8.118], [-7.551, 0.023, -8.118], [-3.777, 0.855, -8.127], [-2.517, 0.023, -8.114], [-2.516, 3.586, -8.115], [-5.037, 0.023, -8.114], [-5.036, 3.584, -8.113], [-1.257, 5.355, -6.931], [-6.294, 1.794, -6.931], [-1.258, 1.795, -6.931], [-3.776, 5.355, -6.929], [-6.293, 5.354, -6.932], [-3.775, 1.795, -6.928], [-2.516, 6.219, -6.921], [0.0, 2.659, -6.922], [0.001, 6.219, -6.923], [-2.516, 2.659, -6.922], [-5.035, 6.219, -6.921], [-5.034, 2.658, -6.92], [-1.26, 4.451, -5.669], [-1.259, 0.889, -5.669], [-6.294, 0.89, -5.667], [-3.774, 4.45, -5.668], [-3.776, 0.889, -5.668], [-6.294, 4.45, -5.668], [-2.517, -0.0, -5.666], [-7.554, 3.56, -5.664], [-2.516, 3.559, -5.667], [-7.553, 7.12, -5.665], [-5.035, -0.001, -5.663], [-5.033, 3.56, -5.664], [-3.776, 5.341, -4.407], [-3.777, 1.781, -4.407], [-2.517, 6.233, -4.407], [-6.293, 1.779, -4.406], [-5.036, 2.673, -4.405], [0.001, 2.671, -4.405], [-6.295, 5.34, -4.407], [-5.036, 6.232, -4.404], [-1.258, 1.78, -4.408], [0.0, 6.233, -4.405], [-2.517, 2.672, -4.407], [-1.258, 5.341, -4.407], [0.0, 0.0, -3.147], [-1.259, 4.451, -3.147], [0.0, 3.561, -3.147], [-1.259, 0.89, -3.147], [-5.036, 0.0, -3.147], [-6.294, 4.451, -3.147], [-5.036, 3.561, -3.147], [-6.294, 0.89, -3.147], [-2.518, 0.0, -3.147], [-3.777, 4.451, -3.147], [-2.518, 3.561, -3.147], [-3.777, 0.89, -3.147], [-6.294, 1.78, -1.888], [0.0, 6.231, -1.888], [-6.294, 5.341, -1.888], [0.0, 2.67, -1.888], [-3.777, 1.78, -1.888], [-5.036, 6.231, -1.888], [-3.777, 5.341, -1.888], [-5.036, 2.67, -1.888], [-1.259, 1.78, -1.888], [-2.518, 6.231, -1.888], [-1.259, 5.341, -1.888], [-2.518, 2.67, -1.888], [-5.036, 3.561, -0.629], [-6.294, 0.89, -0.629], [-5.036, 0.0, -0.629], [-6.294, 4.451, -0.629], [-2.518, 3.561, -0.629], [-3.777, 0.89, -0.629], [-2.518, 0.0, -0.629], [-3.777, 4.451, -0.629], [0.0, 3.561, -0.629], [-1.259, 0.89, -0.629], [0.0, 0.0, -0.629], [-1.259, 4.451, -0.629], [-3.777, 5.341, 0.629], [-5.036, 2.67, 0.629], [-3.777, 1.78, 0.629], [-5.036, 6.231, 0.629], [-1.259, 5.341, 0.629], [-2.518, 2.67, 0.629], [-1.259, 1.78, 0.629], [-2.518, 6.231, 0.629], [-6.294, 5.341, 0.629], [-7.553, 2.67, 0.629], [-6.294, 1.78, 0.629], [-7.553, 6.231, 0.629], [-2.518, 0.0, 1.888], [-3.777, 4.451, 1.888], [-2.518, 3.561, 1.888], [-3.777, 0.89, 1.888], [0.0, 0.0, 1.888], [-1.259, 4.451, 1.888], [0.0, 3.561, 1.888], [-1.259, 0.89, 1.888], [-5.036, 0.0, 1.888], [-6.294, 4.451, 1.888], [-5.036, 3.561, 1.888], [-6.294, 0.89, 1.888], [-1.259, 1.78, 3.147], [-2.518, 6.231, 3.147], [-1.259, 5.341, 3.147], [-2.518, 2.67, 3.147], [-6.294, 1.78, 3.147], [-7.553, 6.231, 3.147], [-6.294, 5.341, 3.147], [-7.553, 2.67, 3.147], [-3.777, 1.78, 3.147], [-5.036, 6.231, 3.147], [-3.777, 5.341, 3.147], [-5.036, 2.67, 3.147], [-1.258, 0.891, 4.404], [-6.295, 4.451, 4.406], [-3.777, 0.892, 4.406], [-2.518, 3.561, 4.407], [-1.258, 4.453, 4.405], [-6.295, 0.892, 4.406], [-3.777, 4.452, 4.406], [-5.036, 0.001, 4.409], [-5.035, 3.56, 4.41], [-0.001, 3.559, 4.407], [-2.518, 0.0, 4.408], [0.001, -0.002, 4.408], [-3.778, 1.779, 5.664], [-1.259, 5.341, 5.662], [-1.259, 1.78, 5.662], [-3.778, 5.339, 5.665], [-6.292, 5.34, 5.664], [-6.293, 1.78, 5.665], [-2.52, 6.23, 5.668], [0.002, 6.23, 5.671], [-2.52, 2.67, 5.668], [-5.035, 2.669, 5.672], [-7.553, 2.67, 5.669], [-5.034, 6.23, 5.67], [-1.258, 4.439, 6.917], [-3.779, 0.878, 6.919], [-1.258, 0.879, 6.918], [-6.294, 0.881, 6.921], [-3.778, 4.439, 6.92], [-6.293, 4.441, 6.921], [-2.518, 3.576, 6.932], [-5.036, 3.577, 6.938], [-2.518, 0.015, 6.933], [0.001, 0.015, 6.937], [-7.552, 3.576, 6.936], [-5.037, 0.016, 6.937], [-3.778, 1.803, 8.109], [-3.777, 5.362, 8.111], [-1.257, 1.802, 8.11], [-1.254, 5.362, 8.108], [-2.516, 6.192, 8.132], [-2.517, 2.633, 8.132], [-6.296, 1.805, 8.113], [-6.295, 5.361, 8.117], [-5.036, 2.637, 8.143], [-5.036, 6.195, 8.14], [0.002, 6.197, 8.141], [-7.554, 2.638, 8.142], [-1.266, 1.235, 9.323], [-1.254, 4.79, 9.319], [-6.299, 1.236, 9.328], [-6.285, 4.793, 9.333], [-3.775, 1.235, 9.338], [-3.784, 4.793, 9.339], [-7.555, 6.637, 9.417], [-7.558, 3.08, 9.418], [-2.523, 3.075, 9.422], [-2.521, 6.636, 9.421], [-5.035, 3.08, 9.438], [-5.032, 6.629, 9.437], [-3.857, 2.374, 12.095], [-3.856, 5.938, 12.096], [-1.74, 0.592, 12.404], [-1.741, 4.152, 12.403], [-6.718, 2.376, 12.78], [-6.717, 5.937, 12.781], [-5.145, 0.596, 13.606], [-5.144, 4.156, 13.605], [-2.258, 2.374, 14.215], [-2.258, 5.935, 14.215], [-7.716, 0.596, 14.785], [-7.716, 4.157, 14.784], [-4.742, 5.935, 15.624], [-4.743, 2.375, 15.625], [-2.654, 0.594, 16.192], [-2.654, 4.155, 16.192], [0.005, 5.936, 16.823], [0.005, 2.376, 16.824], [-5.849, 0.595, 17.338], [-5.849, 4.156, 17.338], [-3.17, 5.936, 18.015], [-3.17, 2.375, 18.015], [-1.065, 0.595, 18.586], [-1.065, 4.156, 18.586], [-5.64, 5.936, 19.382], [-5.64, 2.375, 19.382], [-3.538, 0.594, 19.954], [-3.538, 4.155, 19.954], [-0.856, 5.936, 20.626], [-0.856, 2.375, 20.626], [-6.714, 0.595, 21.146], [-6.714, 4.155, 21.146], [-4.053, 5.936, 21.778], [-4.053, 2.375, 21.778], [-1.964, 0.595, 22.338], [-1.963, 4.155, 22.337]]}}, {"contact_face": "(010)", "contact_strains_percent": [0.3, -5.5], "area_angstrom2": 53.8, "formula": "C168F24Ge24Hf12", "electron_barrier_eV": 0.24, "hole_barrier_eV": 5.06, "interface_energy_J_per_m2": -3.19, "rough_electron_barriers_at_the_semiconductors_upper_and_lower_faces_from_the_field_in_its_middle_eV": [0.16, 0.31], "k_mesh": [6, 4, 1], "largest_force_eV_per_angstrom": 0.355, "relaxation_settled": false, "thickest_mixed_layer_angstrom": 0.0, "contact_atoms": 36, "contact_atoms_over_3.6_angstrom_from_the_semiconductors": 36, "structure_from_the_learned_potential": {"lattice_angstrom": [[5.035, 0.0, 0.0], [0.0, 10.682, 0.0], [-2.314, -0.354, 33.783]], "species": ["Ge", "Ge", "Ge", "Ge", "Ge", "Ge", "Ge", "Ge", "Hf", "Hf", "F", "F", "F", "F", "F", "F", "F", "F", "F", "F", "F", "F", "C", "C", "C", "C", "C", "C", "C", "C", "C", "C", "C", "C", "C", "C", "C", "C", "C", "C", "C", "C", "C", "C", "C", "C", "C", "C", "C", "C", "C", "C", "C", "C", "C", "C", "C", "C", "C", "C", "C", "C", "C", "C", "C", "C", "C", "C", "C", "C", "C", "C", "C", "C", "C", "C", "C", "C", "C", "C", "C", "C", "C", "C", "C", "C", "C", "C", "C", "C", "C", "C", "C", "C", "C", "C", "C", "C", "C", "C", "C", "C", "C", "C", "C", "C", "C", "C", "C", "C", "C", "C", "C", "C", "C", "C", "C", "C", "C", "C", "C", "C", "C", "C", "C", "C", "C", "C", "C", "C", "C", "C", "C", "C", "C", "C", "C", "C", "C", "C", "C", "C", "C", "C", "C", "C", "C", "C", "C", "C", "C", "C", "C", "C", "C", "C", "C", "C", "C", "C", "C", "C", "C", "C", "C", "C", "C", "C", "C", "C", "C", "C", "C", "C", "C", "C", "C", "C", "C", "C", "C", "C", "C", "C", "C", "C", "C", "C", "C", "C", "F", "F", "F", "F", "F", "F", "F", "F", "F", "F", "F", "F", "Hf", "Hf", "Ge", "Ge", "Ge", "Ge", "Ge", "Ge", "Ge", "Ge", "Hf", "Hf", "Hf", "Hf", "Ge", "Ge", "Ge", "Ge", "Ge", "Ge", "Ge", "Ge", "Hf", "Hf", "Hf", "Hf"], "cartesian_positions_angstrom": [[3.946, 8.444, -13.903], [3.968, 3.017, -13.863], [1.421, 5.724, -13.853], [1.427, 0.397, -13.802], [2.588, 4.202, -12.152], [2.889, 9.957, -12.161], [0.25, 7.243, -12.14], [-0.016, 1.505, -12.114], [2.76, 7.088, -11.706], [0.076, 4.413, -11.573], [5.042, 3.096, -9.448], [2.509, 6.631, -9.425], [1.259, 4.922, -9.421], [3.794, 8.459, -9.42], [1.241, 8.464, -9.405], [2.528, 3.067, -9.385], [5.039, 10.187, -9.35], [3.779, 4.923, -9.412], [2.513, 10.164, -9.343], [3.786, 1.37, -9.352], [0.001, 6.605, -9.32], [1.256, 1.364, -9.364], [5.032, 3.58, -8.138], [1.263, 7.99, -8.123], [1.252, 4.406, -8.124], [3.783, 7.986, -8.127], [5.035, 0.026, -8.097], [2.522, 7.163, -8.118], [2.52, 3.58, -8.13], [0.006, 7.16, -8.081], [3.778, 0.859, -8.097], [2.519, 0.027, -8.101], [3.782, 4.411, -8.123], [1.26, 0.859, -8.105], [2.516, 6.206, -6.94], [1.251, 5.35, -6.931], [5.038, 2.653, -6.926], [5.031, 9.775, -6.912], [3.772, 8.918, -6.922], [1.258, 8.921, -6.916], [5.037, 6.215, -6.91], [3.785, 5.352, -6.933], [2.52, 2.656, -6.921], [3.781, 1.794, -6.916], [2.518, 9.782, -6.911], [1.26, 1.795, -6.918], [2.517, 3.56, -5.664], [5.03, 3.567, -5.67], [1.262, 7.999, -5.666], [2.517, 7.112, -5.664], [3.773, 4.453, -5.663], [1.257, 4.444, -5.663], [5.036, 10.687, -5.655], [5.034, 7.12, -5.656], [3.771, 8.0, -5.667], [1.261, 0.892, -5.654], [2.517, 0.007, -5.656], [3.774, 0.891, -5.655], [2.512, 2.672, -4.402], [1.253, 1.788, -4.403], [2.522, 6.225, -4.408], [1.262, 8.898, -4.408], [5.038, 6.232, -4.399], [3.783, 5.344, -4.404], [5.029, 2.673, -4.41], [0.003, 9.784, -4.405], [1.258, 5.346, -4.408], [3.78, 8.896, -4.408], [3.771, 1.787, -4.403], [2.52, 9.785, -4.408], [0.0, 7.121, -3.147], [3.777, 4.451, -3.147], [0.0, 0.0, -3.147], [3.777, 8.011, -3.147], [0.0, 3.561, -3.147], [3.777, 0.89, -3.147], [2.518, 7.121, -3.147], [1.259, 4.451, -3.147], [2.518, 0.0, -3.147], [1.259, 8.011, -3.147], [2.518, 3.561, -3.147], [1.259, 0.89, -3.147], [1.259, 8.902, -1.888], [0.0, 6.231, -1.888], [1.259, 1.78, -1.888], [0.0, 9.792, -1.888], [1.259, 5.341, -1.888], [0.0, 2.67, -1.888], [3.777, 8.902, -1.888], [2.518, 6.231, -1.888], [3.777, 1.78, -1.888], [2.518, 9.792, -1.888], [3.777, 5.341, -1.888], [2.518, 2.67, -1.888], [2.518, 0.0, -0.629], [1.259, 8.011, -0.629], [2.518, 3.561, -0.629], [1.259, 0.89, -0.629], [2.518, 7.121, -0.629], [1.259, 4.451, -0.629], [0.0, 0.0, -0.629], [3.777, 8.011, -0.629], [0.0, 3.561, -0.629], [3.777, 0.89, -0.629], [0.0, 7.121, -0.629], [3.777, 4.451, -0.629], [3.777, 1.78, 0.629], [2.518, 9.792, 0.629], [3.777, 5.341, 0.629], [2.518, 2.67, 0.629], [3.777, 8.902, 0.629], [2.518, 6.231, 0.629], [1.259, 1.78, 0.629], [0.0, 9.792, 0.629], [1.259, 5.341, 0.629], [0.0, 2.67, 0.629], [1.259, 8.902, 0.629], [0.0, 6.231, 0.629], [0.0, 3.561, 1.888], [3.777, 0.89, 1.888], [0.0, 7.121, 1.888], [3.777, 4.451, 1.888], [0.0, 0.0, 1.888], [3.777, 8.011, 1.888], [2.518, 3.561, 1.888], [1.259, 0.89, 1.888], [2.518, 7.121, 1.888], [1.259, 4.451, 1.888], [2.518, 0.0, 1.888], [1.259, 8.011, 1.888], [1.259, 5.341, 3.147], [0.0, 2.67, 3.147], [1.259, 8.902, 3.147], [0.0, 6.231, 3.147], [1.259, 1.78, 3.147], [0.0, 9.792, 3.147], [3.777, 5.341, 3.147], [2.518, 2.67, 3.147], [3.777, 8.902, 3.147], [2.518, 6.231, 3.147], [3.777, 1.78, 3.147], [2.518, 9.792, 3.147], [5.029, 0.004, 4.406], [3.783, 4.449, 4.403], [3.772, 0.887, 4.408], [5.04, 3.564, 4.406], [1.262, 4.448, 4.41], [2.515, 0.0, 4.403], [5.038, 7.124, 4.403], [1.256, 0.886, 4.404], [2.52, 3.563, 4.4], [2.521, 7.127, 4.409], [1.263, 8.005, 4.41], [3.778, 8.01, 4.41], [2.521, 2.663, 5.651], [5.04, 2.658, 5.651], [0.002, 6.233, 5.658], [3.777, 5.35, 5.658], [3.78, 1.779, 5.662], [0.001, 9.79, 5.666], [2.52, 6.239, 5.668], [1.26, 5.35, 5.662], [3.776, 8.908, 5.674], [1.262, 1.774, 5.659], [2.514, 9.79, 5.664], [1.256, 8.905, 5.676], [2.524, 3.568, 6.905], [-0.004, 7.136, 6.907], [3.777, 4.434, 6.916], [1.267, 4.434, 6.925], [3.779, 0.874, 6.926], [0.004, 3.584, 6.909], [2.516, 7.138, 6.933], [1.262, 0.873, 6.921], [2.52, 10.691, 6.926], [3.774, 7.999, 6.94], [5.038, 10.698, 6.926], [1.258, 7.992, 6.946], [2.516, 2.65, 8.086], [1.262, 5.382, 8.108], [2.522, 6.205, 8.116], [1.267, 1.815, 8.103], [5.035, 6.201, 8.086], [3.77, 1.819, 8.12], [5.037, 2.641, 8.085], [3.778, 5.373, 8.118], [2.522, 9.766, 8.124], [1.26, 8.941, 8.149], [3.781, 8.94, 8.146], [5.039, 9.77, 8.128], [-0.003, 6.787, 9.301], [2.497, 3.206, 9.33], [2.528, 6.778, 9.332], [1.262, 1.333, 9.372], [3.768, 1.351, 9.404], [2.511, 10.33, 9.364], [3.793, 4.907, 9.425], [5.041, 3.18, 9.374], [1.261, 4.93, 9.45], [3.772, 8.48, 9.459], [5.024, 10.316, 9.432], [1.27, 8.491, 9.495], [0.373, 4.06, 11.493], [0.392, 9.365, 11.508], [0.384, 1.383, 12.071], [0.378, 6.709, 12.077], [2.89, 4.025, 12.185], [2.905, 9.401, 12.202], [4.147, 7.996, 13.832], [1.638, 0.088, 13.836], [4.143, 2.653, 13.837], [1.65, 5.426, 13.84], [4.169, 5.348, 14.692], [1.622, 2.738, 14.687], [4.162, 0.013, 14.692], [1.625, 8.067, 14.698], [0.378, 6.705, 16.874], [2.899, 4.044, 16.873], [0.38, 1.371, 16.849], [2.901, 9.382, 16.853], [0.383, 4.043, 16.879], [2.9, 1.376, 16.867], [0.38, 9.381, 16.874], [2.896, 6.709, 16.874], [1.631, 5.368, 19.072], [4.161, 2.709, 19.034], [1.636, 0.042, 19.02], [4.154, 8.044, 19.036]]}, "structure_relaxed_in_r2scan": {"lattice_angstrom": [[5.035, 0.0, 0.0], [0.0, 10.682, 0.0], [-2.257, -0.414, 34.993]], "species": ["Ge", "Ge", "Ge", "Ge", "Ge", "Ge", "Ge", "Ge", "Hf", "Hf", "F", "F", "F", "F", "F", "F", "F", "F", "F", "F", "F", "F", "C", "C", "C", "C", "C", "C", "C", "C", "C", "C", "C", "C", "C", "C", "C", "C", "C", "C", "C", "C", "C", "C", "C", "C", "C", "C", "C", "C", "C", "C", "C", "C", "C", "C", "C", "C", "C", "C", "C", "C", "C", "C", "C", "C", "C", "C", "C", "C", "C", "C", "C", "C", "C", "C", "C", "C", "C", "C", "C", "C", "C", "C", "C", "C", "C", "C", "C", "C", "C", "C", "C", "C", "C", "C", "C", "C", "C", "C", "C", "C", "C", "C", "C", "C", "C", "C", "C", "C", "C", "C", "C", "C", "C", "C", "C", "C", "C", "C", "C", "C", "C", "C", "C", "C", "C", "C", "C", "C", "C", "C", "C", "C", "C", "C", "C", "C", "C", "C", "C", "C", "C", "C", "C", "C", "C", "C", "C", "C", "C", "C", "C", "C", "C", "C", "C", "C", "C", "C", "C", "C", "C", "C", "C", "C", "C", "C", "C", "C", "C", "C", "C", "C", "C", "C", "C", "C", "C", "C", "C", "C", "C", "C", "C", "C", "C", "C", "C", "C", "F", "F", "F", "F", "F", "F", "F", "F", "F", "F", "F", "F", "Hf", "Hf", "Ge", "Ge", "Ge", "Ge", "Ge", "Ge", "Ge", "Ge", "Hf", "Hf", "Hf", "Hf", "Ge", "Ge", "Ge", "Ge", "Ge", "Ge", "Ge", "Ge", "Hf", "Hf", "Hf", "Hf"], "cartesian_positions_angstrom": [[3.937, 8.508, -14.531], [3.916, 3.053, -14.548], [1.435, 5.782, -14.626], [1.415, 0.434, -14.377], [2.555, 4.231, -12.817], [2.953, 10.055, -12.713], [0.284, 7.302, -12.853], [-0.099, 1.525, -12.706], [2.776, 7.032, -12.467], [0.066, 4.511, -12.557], [5.03, 3.101, -9.379], [2.513, 6.669, -9.404], [1.263, 4.948, -9.35], [3.78, 8.509, -9.364], [1.252, 8.509, -9.362], [2.517, 3.106, -9.373], [5.035, 10.22, -9.373], [3.773, 4.947, -9.35], [2.52, 10.216, -9.36], [3.774, 1.379, -9.347], [-0.004, 6.66, -9.382], [1.267, 1.377, -9.348], [5.033, 3.587, -8.126], [1.258, 7.989, -8.126], [1.258, 4.42, -8.111], [3.777, 7.988, -8.126], [5.036, 0.031, -8.127], [2.517, 7.155, -8.131], [2.517, 3.584, -8.12], [-0.0, 7.153, -8.127], [3.776, 0.86, -8.115], [2.518, 0.028, -8.115], [3.774, 4.422, -8.11], [1.26, 0.862, -8.114], [2.517, 6.218, -6.93], [1.257, 5.353, -6.922], [5.036, 2.657, -6.926], [5.036, 9.779, -6.929], [3.778, 8.912, -6.923], [1.257, 8.911, -6.923], [5.034, 6.219, -6.93], [3.776, 5.352, -6.92], [2.521, 2.657, -6.918], [3.777, 1.79, -6.919], [2.517, 9.776, -6.918], [1.262, 1.793, -6.919], [2.519, 3.563, -5.661], [5.036, 3.562, -5.666], [1.256, 8.01, -5.665], [2.516, 7.124, -5.667], [3.777, 4.449, -5.662], [1.26, 4.448, -5.663], [5.037, 10.679, -5.666], [5.034, 7.121, -5.668], [3.777, 8.009, -5.665], [1.259, 0.892, -5.661], [2.518, -0.0, -5.659], [3.778, 0.89, -5.66], [2.518, 2.672, -4.406], [1.258, 1.784, -4.403], [2.516, 6.23, -4.408], [1.258, 8.898, -4.407], [5.033, 6.234, -4.408], [3.776, 5.34, -4.406], [5.036, 2.675, -4.407], [0.0, 9.789, -4.406], [1.254, 5.34, -4.407], [3.776, 8.9, -4.407], [3.778, 1.784, -4.404], [2.516, 9.787, -4.403], [0.0, 7.121, -3.147], [3.777, 4.451, -3.147], [0.0, 0.0, -3.147], [3.777, 8.011, -3.147], [0.0, 3.561, -3.147], [3.777, 0.89, -3.147], [2.518, 7.121, -3.147], [1.259, 4.451, -3.147], [2.518, 0.0, -3.147], [1.259, 8.011, -3.147], [2.518, 3.561, -3.147], [1.259, 0.89, -3.147], [1.259, 8.902, -1.888], [0.0, 6.231, -1.888], [1.259, 1.78, -1.888], [0.0, 9.792, -1.888], [1.259, 5.341, -1.888], [0.0, 2.67, -1.888], [3.777, 8.902, -1.888], [2.518, 6.231, -1.888], [3.777, 1.78, -1.888], [2.518, 9.792, -1.888], [3.777, 5.341, -1.888], [2.518, 2.67, -1.888], [2.518, 0.0, -0.629], [1.259, 8.011, -0.629], [2.518, 3.561, -0.629], [1.259, 0.89, -0.629], [2.518, 7.121, -0.629], [1.259, 4.451, -0.629], [0.0, 0.0, -0.629], [3.777, 8.011, -0.629], [0.0, 3.561, -0.629], [3.777, 0.89, -0.629], [0.0, 7.121, -0.629], [3.777, 4.451, -0.629], [3.777, 1.78, 0.629], [2.518, 9.792, 0.629], [3.777, 5.341, 0.629], [2.518, 2.67, 0.629], [3.777, 8.902, 0.629], [2.518, 6.231, 0.629], [1.259, 1.78, 0.629], [0.0, 9.792, 0.629], [1.259, 5.341, 0.629], [0.0, 2.67, 0.629], [1.259, 8.902, 0.629], [0.0, 6.231, 0.629], [0.0, 3.561, 1.888], [3.777, 0.89, 1.888], [0.0, 7.121, 1.888], [3.777, 4.451, 1.888], [0.0, 0.0, 1.888], [3.777, 8.011, 1.888], [2.518, 3.561, 1.888], [1.259, 0.89, 1.888], [2.518, 7.121, 1.888], [1.259, 4.451, 1.888], [2.518, 0.0, 1.888], [1.259, 8.011, 1.888], [1.259, 5.341, 3.147], [0.0, 2.67, 3.147], [1.259, 8.902, 3.147], [0.0, 6.231, 3.147], [1.259, 1.78, 3.147], [0.0, 9.792, 3.147], [3.777, 5.341, 3.147], [2.518, 2.67, 3.147], [3.777, 8.902, 3.147], [2.518, 6.231, 3.147], [3.777, 1.78, 3.147], [2.518, 9.792, 3.147], [5.036, 0.002, 4.407], [3.772, 4.451, 4.405], [3.775, 0.89, 4.408], [5.033, 3.562, 4.407], [1.26, 4.449, 4.407], [2.516, -0.001, 4.406], [5.036, 7.12, 4.405], [1.26, 0.89, 4.406], [2.517, 3.557, 4.403], [2.521, 7.122, 4.406], [1.259, 8.01, 4.409], [3.78, 8.013, 4.408], [2.516, 2.666, 5.657], [5.035, 2.667, 5.662], [-0.001, 6.23, 5.658], [3.776, 5.344, 5.662], [3.775, 1.78, 5.667], [0.0, 9.792, 5.668], [2.518, 6.234, 5.662], [1.259, 5.346, 5.663], [3.778, 8.902, 5.67], [1.258, 1.779, 5.663], [2.518, 9.788, 5.662], [1.258, 8.901, 5.672], [2.517, 3.569, 6.911], [-0.002, 7.128, 6.915], [3.774, 4.438, 6.924], [1.259, 4.438, 6.925], [3.776, 0.876, 6.932], [-0.002, 3.572, 6.917], [2.52, 7.132, 6.922], [1.264, 0.876, 6.925], [2.519, 10.688, 6.919], [3.779, 7.998, 6.935], [5.038, 10.696, 6.929], [1.256, 7.992, 6.939], [2.518, 2.65, 8.107], [1.256, 5.373, 8.126], [2.515, 6.205, 8.111], [1.263, 1.814, 8.12], [5.031, 6.202, 8.101], [3.775, 1.816, 8.126], [5.038, 2.641, 8.104], [3.773, 5.372, 8.126], [2.519, 9.765, 8.118], [1.259, 8.932, 8.146], [3.781, 8.934, 8.139], [5.039, 9.769, 8.129], [0.001, 6.755, 9.318], [2.518, 3.193, 9.331], [2.513, 6.75, 9.331], [1.256, 1.349, 9.38], [3.776, 1.352, 9.386], [2.524, 10.312, 9.34], [3.774, 4.913, 9.395], [5.041, 3.186, 9.338], [1.253, 4.917, 9.403], [3.771, 8.479, 9.414], [5.038, 10.308, 9.377], [1.263, 8.486, 9.441], [0.411, 4.029, 12.255], [0.424, 9.373, 12.116], [0.408, 1.349, 12.529], [0.415, 6.706, 12.525], [2.93, 4.029, 12.678], [2.943, 9.382, 12.631], [4.167, 7.974, 14.311], [1.713, 0.087, 14.317], [4.156, 2.616, 14.343], [1.71, 5.447, 14.34], [4.221, 5.327, 15.186], [1.641, 2.739, 15.192], [4.23, -0.033, 15.163], [1.651, 8.093, 15.186], [0.425, 6.715, 17.387], [2.934, 4.024, 17.386], [0.413, 1.347, 17.37], [2.936, 9.383, 17.364], [0.415, 4.023, 17.375], [2.939, 1.351, 17.379], [0.413, 9.378, 17.397], [2.944, 6.713, 17.355], [1.692, 5.388, 19.549], [4.192, 2.658, 19.561], [1.679, 0.025, 19.564], [4.184, 8.058, 19.559]]}}], "notes_on_the_results": {"notes": ["the relaxation of cells 1, 2, 3 and 4 stopped before it had settled, so those values aren't a fully relaxed interface's", "at electron barriers under 0.36 eV the Fermi level is inside r²SCAN's own conduction band, whose electrons may hold the barrier up"]}, "run_times": ["structure search with the learned potential PET-MAD, 4 runs (228 to 252 atoms): 1,614 to 1,935 s each on 16 vCPUs (AMD EPYC).", "r²SCAN relaxation in our DFT code, 4 runs (228 to 252 atoms): 594 to 1,581 s each on 16 vCPUs (AMD EPYC).", "r²SCAN single point in our DFT code, 4 runs (228 to 252 atoms): 1,336 to 1,767 s each on 16 vCPUs (AMD EPYC, Intel Xeon)."]}